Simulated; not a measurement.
{"formula": "C16H16N2O2", "space_group": "P-1", "property": "spin–orbit splittings at the band edges", "method": {"name": "r²SCAN with spin–orbit coupling", "program": "dft", "known_error": "In our tests on 11 semiconductors with no atom heavier than tellurium, r²SCAN's split-off energies were typically 5% under the measured ones (in Carrier and Wei, arXiv:cond-mat/0403409), while its gaps are usually too narrow, and its spin splittings have had only one test against measurement (Sakano et al., arXiv:1205.3005)."}, "notes": ["The bands, and so the gap, were made self-consistent with spin–orbit coupling, with no atom moved.", "The crystal has an inversion, which with time reversal keeps every level twofold, so no band's spins are split.", "Coordinates of k are in the reciprocal axes of the conventional cell.", "The remaining notes are on the crystal's structure and ground state.", "In a crystal of molecules, the gap in r²SCAN+rVV10 was typically 35 to 45% narrower than by G₀W₀ in our tests."], "structure": {"cell": {"a": 5.411, "b": 6.603, "c": 9.652, "alpha": 103.08, "beta": 96.65, "gamma": 106.79}, "sites": [["C", "2i", 0.0414, 0.1858, 0.4043], ["C", "2i", 0.058, 0.3589, 0.3254], ["C", "2i", 0.0602, 0.0846, 0.96], ["C", "2i", 0.0893, 0.6843, 0.1772], ["C", "2i", 0.154, 0.4695, 0.8289], ["C", "2i", 0.1661, 0.6289, 0.7551], ["C", "2i", 0.2987, 0.5148, 0.3303], ["C", "2i", 0.3153, 0.6758, 0.2581], ["H", "2i", 0.1076, 0.9697, 0.6571], ["H", "2i", 0.012, 0.7654, 0.4901], ["H", "2i", 0.229, 0.1556, 0.4233], ["H", "2i", 0.3059, 0.907, 0.08], ["H", "2i", 0.3303, 0.4692, 0.8938], ["H", "2i", 0.3559, 0.7503, 0.764], ["H", "2i", 0.478, 0.5084, 0.3891], ["H", "2i", 0.5045, 0.7918, 0.2599], ["O", "2i", 0.2955, 0.1395, 0.9541], ["N", "2i", 0.1229, 0.8441, 0.1005]], "relaxed_in": "r²SCAN+rVV10", "starting_structure": "a measured one from the Crystallography Open Database"}, "values": {"r²SCAN_gap_without_the_coupling_eV": 2.68, "r²SCAN_gap_with_the_coupling_eV": 2.68, "valence_top_at": "Γ", "conduction_bottom_at": "zone-boundary point k = (0, 0, 0.5)", "valence_spin_splitting_meV": 0, "valence_spin_splitting_coefficient_α_eV_Å": 0, "conduction_spin_splitting_meV": 0, "conduction_spin_splitting_coefficient_α_eV_Å": 0}, "ground_state": {"method": "r²SCAN+rVV10", "program": "dft", "energy_above_hull_meV_per_atom": 144, "magnetic_order": "none"}, "notes_on_the_results": {"notes": ["Without the coupling, neither edge is a threefold level that lies clear of the other bands, so no split-off energy is given.", "The remaining notes are on the crystal's structure and ground state.", "Its volume ends 8% smaller than in the measured structure from which it began. The calculation leaves out thermal and zero-point expansion."]}, "run_times": {"this_property": ["r²SCAN single point, 2 runs (36 atoms): 7 s (40 k-points) and 13 s (140 k-points) on 16 vCPUs (AMD EPYC).", "r²SCAN single point with band energies, 2 runs (36 atoms, 40 k-points): 6 s (bands at 14 k-points) and 11 s (bands at 128 k-points) on 16 vCPUs (AMD EPYC).", "r²SCAN+SOC single point with band energies (36 atoms, 40 k-points, with a search for the band edges over many further k-points): 17 s on 16 vCPUs (AMD EPYC).", "Together these used 14 vCPU-minutes."]}}